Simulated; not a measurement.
{"formula": "Cs2Mn2Cl7", "space_group": "Cmmm", "property": "electric field gradients and quadrupole couplings", "method": {"name": "r²SCAN+U+rVV10 (U = 1.7 eV on Mn)", "program": "dft", "known_error": "In our tests on 74 crystals, none a known magnet or with a U, 83 quadrupole couplings lay typically 10% from the measured ones, but small ones can be far off, and in four salts with nearly degenerate d orbitals Fe's Mössbauer splittings were mostly 1.6 to 3 times too large."}, "notes": ["The gradients are for atoms at rest. Vzz is the tensor's principal value of largest size. A coupling is the size of eQVzz/h, for the isotope's tabulated quadrupole moment Q (Stone, IAEA, INDC(NDS)-0833, 2021). A site's number counts its element's sites in the structure's order.", "The gradients are those of the magnetic state, whose order, uneven filling of the orbitals or slight distortion can give a site a gradient or an asymmetry that the structure's symmetry forbids. Where it makes a site's atoms differ, the largest is given. An NQR line leaves out the hyperfine field of that order, which would split it.", "The remaining notes are on the crystal's structure and ground state.", "r²SCAN+U+rVV10 can choose the wrong magnetic order, or give one to a crystal that really has none."], "caution": "Some of these results are doubtful; see the notes after them.", "values": {"sites": {"Cs": {"Vzz_1e21_V_per_m2": -0.5, "asymmetry": 0.8, "isotope": "133Cs", "quadrupole_coupling_size_MHz": 0.042, "highest_NQR_line_MHz": 0.008}, "Mn": {"Vzz_1e21_V_per_m2": -5.6, "asymmetry": 0.2, "isotope": "55Mn", "quadrupole_coupling_size_MHz": 44.7, "highest_NQR_line_MHz": 13.3}, "Cl1": {"Vzz_1e21_V_per_m2": 10.4, "asymmetry": 0.03, "Vzz_axis": "along a (towards a neighbouring Mn)", "isotope": "35Cl", "quadrupole_coupling_size_MHz": 20.5, "highest_NQR_line_MHz": 10.3}, "Cl2": {"Vzz_1e21_V_per_m2": 19.4, "asymmetry": 0.27, "Vzz_axis": "along c (towards a neighbouring Mn)", "isotope": "35Cl", "quadrupole_coupling_size_MHz": 38.4, "highest_NQR_line_MHz": 19.4}, "Cl3": {"Vzz_1e21_V_per_m2": 11.7, "asymmetry": 0.17, "Vzz_axis": "towards a neighbouring Mn", "isotope": "35Cl", "quadrupole_coupling_size_MHz": 23.2, "highest_NQR_line_MHz": 11.6}}}, "structure": {"cell": {"a": 9.172, "b": 15.201, "c": 4.755}, "sites": [["Cs", "4i", 0, 0.2998, 0], ["Mn", "4h", 0.2305, 0, 0.5], ["Cl", "2c", 0.5, 0, 0.5], ["Cl", "4g", 0.2025, 0, 0], ["Cl", "8q", 0.1989, 0.1503, 0.5]], "relaxed_in": "r²SCAN+U+rVV10 (U = 1.7 eV on Mn)", "starting_structure": "a calculated one from the Alexandria database"}, "ground_state": {"method": "r²SCAN+U+rVV10", "program": "dft", "energy_above_hull_meV_per_atom": 103, "magnetic_order": "antiferromagnetic"}, "notes_on_the_results": {"notes": ["By Löwdin's projections, Cl1's p orbital along the axis of Vzz holds 1.80 electrons, and the two across it 1.90 each on average; Cl2's p orbital along the axis of Vzz holds 1.67 electrons, and the two across it 1.94 each on average; Cl3's p orbital along the axis of Vzz holds 1.71 electrons, and the two across it 1.90 each on average. These counts move charge from anions to cations, so they compare only between sites with like neighbours, and to about 0.03 electron. In our tests such counts followed large changes of a gradient, but not always those of about 10%.", "At Cs and Mn, a coarser mesh of k-points may change the gradient by up to a quarter, or by 0.04 × 10²¹ V/m² where it is small.", "The remaining notes are on the crystal's structure and ground state.", "Another structure of this formula, one from Alexandria in space group C2/m, lies 55 meV per atom below the crystal.", "The electrons with a U may settle in several states, and this is the lowest that a search found in this cell.", "The crystal comes out as a metal with its U, which suits insulators: a U favours moments, and an order of charges or orbitals that would open a gap can be missed."]}, "run_times": {"this_property": ["r²SCAN+U+rVV10 single point with electric field gradients, 2 runs (22 atoms, spin-polarised): 73 s (162 k-points) and 2.8 min (270 k-points) on 16 vCPUs (Intel Xeon).", "r²SCAN+U+rVV10 single point (22 atoms, 144 k-points, spin-polarised): 2.5 min on 16 vCPUs (Intel Xeon).", "Together these used 1.7 vCPU-hours."]}}